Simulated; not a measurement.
{"formula": "Sr3Au2In", "space_group": "P4/mmm", "property": "optical response and colour of a metal", "method": {"name": "r²SCAN", "program": "dft", "known_error": "In our tests on 21 metals, its reflectance near 633 nm missed the measured one by 4 percentage points in the median, but by 19 to 28 in copper, TiN and AuAl₂, and in an earlier test by 38 in VN."}, "notes": ["The spectrum is that of independent particles, without local fields or spin–orbit coupling. The free electrons' damping isn't calculated, but taken as 0.1 eV. The transitions between bands are smeared by 0.1 eV, and their lifetimes, which would smooth peaks and dips, are left out.", "A reflectance is a flat surface's at normal incidence, and the colour is that of its mirror reflection in daylight. They and ε are means over polarisations. The film is free-standing and has that mean ε, and the sunlight is AM1.5G. The sphere is far smaller than the wavelength, and a value for a range is a mean over photon energy. The dip is the lowest clear local minimum from 390 to 750 nm, and its place is only rough.", "r²SCAN puts the filled d bands of Au too high, so any transitions from them begin too low, in a true metal by some tenths of an eV.", "The lowest plasmon is taken as the first energy at which ε₁ rises through zero with an ε₂ under 2, or under 5 if that zero is sharp. The strongest peak of energy loss can lie far higher. Over 8 eV ε₁ often grazes zero, so the plasmon can be many eV wide, and another zero could have counted. Its energy hasn't been tested against measurement."], "values": {"unscreened_plasma_energy_of_free_electrons_eV": 4.78, "least_unscreened_plasma_energy_over_polarisations_eV": 3.8, "polarisation_of_plasmon_and_onset": "across c", "lowest_plasmon_eV": 9.9, "interband_onset_eV": null, "reflectance_percent": {"450 nm": 37, "550 nm": 51, "633 nm": 62, "650 nm": 62}, "permittivity_at_633_nm": {"ε1": -6.8, "ε2": 7.0}, "dip_in_reflectance": {"wavelength_nm": 440, "reflectance_percent": 35}, "interband_ε2": {"0.5 eV": 50, "0.75 eV": 36, "1 eV": 18, "1.25 eV": 15, "1.5 eV": 9.3, "2 eV": 6.4, "3 eV": 7.5, "5 eV": 4.0}, "plasmonic_quality_−ε1/ε2_at_633_nm": 0.97, "colour_CIELAB": {"L*": 77, "a*": 4, "b*": 16, "C*": 16}, "sunlight_absorbed_by_an_opaque_piece_percent": 35, "daylight_through_a_10_nm_film_percent": 54, "width_of_hyperbolic_range_eV": 0.0, "absorption_of_a_small_sphere_in_water_um2_per_um3": {"400 to 700 nm": 38, "700 to 1350 nm": 7.1}, "mean_interband_ε2_from_800_to_2500_nm": 24}, "structure": {"cell": {"a": 3.815, "c": 12.142}, "sites": [["Sr", "1a", 0, 0, 0], ["Sr", "2g", 0, 0, 0.3152], ["Au", "2h", 0.5, 0.5, 0.1588], ["In", "1d", 0.5, 0.5, 0.5]], "relaxed_in": "r²SCAN", "starting_structure": "a calculated one from the Alexandria database"}, "ground_state": {"method": "r²SCAN", "program": "dft", "energy_above_hull_meV_per_atom": 54, "magnetic_order": "none"}, "notes_on_the_results": {"notes": ["The free electrons' plasma energy is 4.78 eV (5.2 across c and 3.8 along c). The plasmon is given for light polarised across c, where the crystal conducts best. That polarisation's ε₁ first rises through zero at 2.58 eV, but with an ε₂ of 5.5 that is too damped to count as a plasmon. The lowest zero that is sharp, or has little loss, is the plasmon at 9.90 eV.", "Up to 8 eV, the mean ε₂ of the transitions between bands has a local peak of 7.8 at 3.1 eV. For light polarised across c, the ε₂ of the transitions between bands is already over 1 at 0.3 eV, the lowest energy that is looked at, so no onset is given. A clear window, in which it stays under 1 just above the plasmon, is looked for only where the plasmon lies under 5 eV.", "At 633 nm, by axis, ε is −5.0 + 6.3i across c and −10 + 8.4i along c. Depending on the polarisation, it reflects 57% across c and 71% along c, a contrast of 13 points by the unrounded values.", "Between 0.5 and 5 eV, a small sphere of it in water absorbs with its most prominent peak at 4.32 eV, where its cross-section for each volume is 76 μm² per μm³ and ε is −1.1 + 3.5i for the polarisation that absorbs most. The sphere's plasmon needs ε₁ near −3.5 and a small ε₂.", "From 3.73 eV to 4.57 eV, ε₁ is negative for one polarisation and positive for another, and that is the widest of several such stretches. But to count as hyperbolic it has to be larger in size than ε₂ in both, and no such range is 0.05 eV wide. Within that stretch it comes nearest at 3.88 eV, where ε is −1.6 + 4.5i across c and 1.1 + 3.1i along c."]}, "run_times": {"this_property": ["r²SCAN single point with independent-particle optics (6 atoms, 324 k-points, 162-point k-mesh for the optics, 107 bands, k·p interpolation between the k-points): 60 s on 4 vCPUs (AMD EPYC)."]}}